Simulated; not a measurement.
{"formula": "Mn2TaSe6", "space_group": "C2/m", "property": "plasma frequency and Fermi velocity", "method": {"name": "r²SCAN+rVV10", "program": "The DFT code and BoltzTraP2 26.3.1", "known_error": "In our tests on 28 metals, its plasma frequencies missed the measured ones by 13% in the median and were mostly too high, most of all in the magnets Fe and FeSn, at 1.7 and 2.6 times the measured."}, "notes": ["BoltzTraP2 interpolated the bands from 845 irreducible k-points. The sums over the Fermi surface are at 300 K, without spin–orbit coupling. The plasma frequency is Drude's, unscreened. All electrons are taken to have one mean free path λ, which isn't calculated. Correlations that make electrons heavier are left out.", "These are the figures of the magnetic order that is given, and can change much with that order.", "The remaining notes are on the crystal's structure and ground state.", "Without a U, r²SCAN+rVV10 can turn an insulating sulfide or selenide with moments into a metal, as r²SCAN did GaV₄S₈ in our tests, though most such metals had no gap in HSE06 either.", "r²SCAN+rVV10 can give a metal moments that are too large, or that the real one lacks, and can choose the wrong order."], "values": {"plasma_frequency_eV": 2.33, "rms_fermi_velocity_1e5_m_per_s": 3.56, "resistivity_times_mean_free_path_1e-16_ohm_m2": 35.8, "lowest_plasma_frequency_eV": 1.54, "highest_plasma_frequency_eV": 3.27, "resistivity_times_mean_free_path_along_best_axis_1e-16_ohm_m2": 21.5, "resistivity_times_mean_free_path_along_worst_axis_1e-16_ohm_m2": 62.0, "spin_polarisation_of_current_percent": 57}, "structure": {"cell": {"a": 13.435, "b": 3.567, "c": 8.583, "beta": 106.46}, "sites": [["Mn", "4i", 0.3328, 0, 0.6665], ["Ta", "2a", 0, 0, 0], ["Se", "4i", 0.0288, 0, 0.3069], ["Se", "4i", 0.3029, 0, 0.3679], ["Se", "4i", 0.3567, 0, 0.9718]], "relaxed_in": "r²SCAN+rVV10", "starting_structure": "a calculated one, made by putting other elements into a structure from the Materials Project or the Crystallography Open Database and relaxing it with the learned potential PET-OMat"}, "ground_state": {"method": "r²SCAN+rVV10", "program": "dft", "energy_above_hull_meV_per_atom": 25, "magnetic_order": "ferromagnetic"}, "notes_on_the_results": {"notes": ["The plasma frequency is 3.27 eV along b, 1.82 at 6° from a and 1.54 at 6° from the normal to the ab plane, with a root mean square of 2.33.", "The resistivity times λ is 21.5 × 10⁻¹⁶ Ω m² along b, 47.7 at 3° from a and 62.0 at 3° from the normal to the ab plane, with a harmonic mean of 35.8.", "The mean plasma frequency is 2.07 eV for the majority spin and 1.09 eV for the minority spin, which add in squares. In these sums the two spins have 0.32 and 0.04 states per eV and atom, with root-mean-square velocities of 3.33 and 5.04 × 10⁵ m/s. With one relaxation time, the current's spin polarisation is 57%, in favour of the majority spin."]}, "run_times": {"this_property": ["r²SCAN+rVV10 single point with band energies, 6 runs (9 atoms, 640 k-points, spin-polarised): from 36 s (bands at 422 k-points) to 47 s (bands at 320 k-points) on 16 vCPUs (AMD EPYC), summing to 4.0 min.", "BoltzTraP2, band interpolation and Boltzmann transport, 3 runs (9 atoms, 11 bands): from 4 s (138 irreducible k-points) to 7 s (845 irreducible k-points) on 4 vCPUs (AMD EPYC), summing to 16 s.", "Together these used 66 vCPU-minutes."]}}